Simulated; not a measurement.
{"formula": "Cu2BeSnTe4", "space_group": "I-4", "property": "band gap under pressure", "method": {"name": "r²SCAN+rVV10, from cells of slightly less and more volume with the shape and atoms relaxed, at 0 K", "program": "dft", "known_error": "In our tests of r²SCAN on nine mostly stiff crystals without moments, the gap's dE/d ln V was on average 1.0 eV from the measured one and its dE/dP 7 meV per GPa, though a soft crystal's error per GPa can be many times that."}, "notes": ["The remaining notes are on the crystal's structure and ground state.", "The ground state's two gaps alone don't show whether spin–orbit coupling has inverted the bands.", "r²SCAN+rVV10 puts Cu's and Ag's filled d levels too high, so such a compound's gap is typically 0.6 to 1.1 eV too narrow, and can close.", "With spin–orbit coupling a gap in r²SCAN+rVV10 is usually too narrow, unless the bands are inverted, so it needn't be nearer the real one than the gap without."], "caution": "Some of these results are doubtful; see the notes after them.", "structure": {"cell": {"a": 5.992, "c": 11.874}, "sites": [["Cu", "2a", 0, 0, 0], ["Cu", "2c", 0, 0.5, 0.25], ["Be", "2b", 0, 0, 0.5], ["Sn", "2d", 0, 0.5, 0.75], ["Te", "8g", 0.2251, 0.259, 0.3866]], "relaxed_in": "r²SCAN+rVV10", "starting_structure": "a calculated one, made by putting other elements into a structure from the Materials Project or the Crystallography Open Database and relaxing it with the learned potential PET-OMat"}, "values": {"gap_slope_with_pressure_meV_per_GPa": 24.2, "gap_slope_with_log_volume_eV": -1.38, "least_direct_gap_slope_with_log_volume_eV": -2.09, "hydrostatic_bulk_modulus_GPa": 56.7}, "ground_state": {"method": "r²SCAN+rVV10", "program": "dft", "energy_above_hull_meV_per_atom": 15, "band_gap_eV": 0.26, "band_gap_with_spin_orbit_eV": 0.09, "magnetic_order": "none"}, "notes_on_the_results": {"notes": ["With 1% less and more volume (steps of 0.01 in ln V), and the shape and atoms relaxed, the pressure changes by +0.58 and −0.55 GPa, which is a bulk modulus of 56.7 GPa. Each 1% of volume changes a by 0.33% and c by 0.34%.", "The r²SCAN+rVV10 gap changes by +15 meV when squeezed and by −12 meV when stretched, so dE/d ln V is −1.38 eV and dE/dP is 24.2 meV per GPa.", "The least direct gap changes by +22 meV when squeezed and by −20 meV when stretched, so its dE/d ln V is −2.09 eV and its dE/dP is 36.9 meV per GPa.", "Spin–orbit coupling more than halves the gap in r²SCAN+rVV10, so these values, which leave it out, may be far off."]}, "run_times": {"this_property": ["r²SCAN+rVV10 relaxation in a fixed cell, 5 runs (8 atoms, 200 k-points): from 9 s (2 steps) to 13 s (3 steps) on 16 vCPUs (AMD EPYC), summing to 53 s.", "r²SCAN+rVV10 single point with band energies, 3 runs (8 atoms, bands at 97 k-points): from 9 s (5×5×5 k-mesh) to 12 s (128 k-points) on 16 vCPUs (AMD EPYC), summing to 32 s.", "Together these used 23 vCPU-minutes."]}}